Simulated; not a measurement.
{"formula": "Mg2Cu3Si", "space_group": "P6_3/mmc", "property": "dilute substitutional solute", "of": {"solute": "As"}, "method": {"name": "r²SCAN supercell, relaxed in a fixed cell and corrected for its strain", "program": "dft", "known_error": "In pure non-magnetic metals, plain r²SCAN missed 22 measured heats of solution by 0.13 eV on average and up to 0.5, 32 changes of volume by 0.6 Å³ and up to 3.8, with transition metals' the worst, and 18 bindings with a vacancy by 0.07 eV and up to 0.2, and all three heats at saturation were 0.3 to 0.7 eV too high; no compound was checked."}, "notes": ["One atom of As took the place of one of Si or Cu or Mg in a supercell of 48 atoms that repeats every 9.3 Å, and the atoms were relaxed in the fixed cell. Each of three unlike sites was calculated."], "values": {"replaces": "Si", "heat_of_solution_from_its_element_eV": -0.77, "chemical_potential_of_the_replaced_atom_for_that_heat_from_its_element_eV": -0.85, "heat_of_solution_at_saturation_eV": 0.8, "change_of_volume_Å3_per_solute_atom": 3.8}, "structure": {"cell": {"a": 4.977, "c": 7.821}, "sites": [["Mg", "4f", "1/3", "2/3", 0.0607], ["Cu", "6h", 0.8316, 0.6632, 0.25], ["Si", "2a", 0, 0, 0]], "relaxed_in": "r²SCAN", "starting_structure": "a calculated one from the Materials Project"}, "ground_state": {"method": "r²SCAN", "program": "dft", "energy_above_hull_meV_per_atom": 0, "magnetic_order": "none"}, "notes_on_the_results": {"notes": ["Its heat of solution on Si is −0.77 eV, counted from black As (space group Cmce, not its usual form), so dissolving it gives off heat. That is for the growth of the host that favours the solute most, with a chemical potential, counted from the element at 0 K, of −0.85 eV for Si, in equilibrium with solid MgCu₂ from the Materials Project and solid Mg₂Cu from the Materials Project. The heat would be 0.91 eV on Cu and 1.06 eV on Mg, in the growth that favours each. So those differences needn't be site preferences. The As prefers the site of Si to that of Cu by 1.81 eV where the host is grown poorest in Si, the site of Si to that of Cu by 1.45 eV where it is poorest in Cu, and the site of Si to that of Mg by 1.15 eV where it is poorest in Mg. At saturation the heat on Si is 0.80 eV, with chemical potentials, counted from the elements at 0 K, of −1.42 eV for As and −0.69 eV for Si, in equilibrium with elemental Cu, solid MgCu₂ from the Materials Project and solid Mg₃As₂ from the Materials Project. The higher the heat at saturation, the less dissolves.", "With the As on Si, relaxing moves the nearest atoms: 6 Cu by 0.07 Å outwards; 6 Mg by 0.02 Å outwards. The As stays on the site, and as nearest neighbours has 6 Cu at 2.50 Å and 6 Mg at 2.93 Å. By the cell's stress and the host's bulk modulus, each atom of As would swell the crystal by 3.8 Å³, or 27% of a mean atom's volume. This state has no moments, and no run started with one on the solute.", "On Cu the As would change the volume by +8.1 Å³, and has 4 Cu at 2.41 to 2.65 Å, 2 Si at 2.65 Å and 6 Mg at 2.86 to 2.96 Å. On Mg it would change the volume by +2.3 Å³, and has 4 Mg at 2.74 to 3.05 Å, 9 Cu at 2.78 to 3.06 Å and 3 Si at 3.04 Å.", "No site between the atoms was calculated. Each cell was relaxed again after the As had been pushed 0.3 Å off its place, so that no symmetry could hold it. That gained no more than 0.02 eV. A lower form may still have been missed. Zero-point motion and the entropy of vibrations are left out."]}, "run_times": {"this_property": ["Choice of a supercell: 3 s on 16 vCPUs (AMD EPYC).", "r²SCAN single point (12 atoms, 960 k-points): 2.8 min on 4 vCPUs (Intel Xeon Platinum 8488C).", "r²SCAN single point, 8 runs: from 34 s (12 atoms, 960 k-points) to 4.3 min (48 atoms, 240 k-points) on 16 vCPUs, summing to 14 min.", "r²SCAN relaxation in a fixed cell, 9 runs (48 atoms, 3×3×3 k-mesh): from 13 s (4 steps) to 88 s (5 steps) on 16 vCPUs, summing to 8.1 min.", "Together these used 6.1 vCPU-hours.", "Its runs, timed or not, include those on the perfect crystal, but not any shared ones behind its elements' energies and its competing phases."]}}